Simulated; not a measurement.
{"formula": "NiAuZn6", "space_group": "P4/mmm", "property": "Mössbauer parameters", "of": {"nucleus": "197Au"}, "method": {"name": "r²SCAN", "program": "dft", "known_error": "Those of linear gold(I) were 11 to 38% too small, and those of square-planar gold(III) up to 1.9 mm/s off, most of all where the measured one is near zero."}, "notes": ["Spin–orbit coupling is left out, which can move the gradients at and beside Au. In our tests it moved some heavy elements' by next to nothing, and Bi's in Bi₂Se₃ by over half.", "The line was fitted to shifts from −1.47 to +2.45 mm/s, so one outside that range may be further off."], "structure": {"cell": {"a": 3.791, "c": 7.625}, "sites": [["Ni", "1a", 0, 0, 0], ["Au", "1b", 0, 0, 0.5], ["Zn", "1c", 0.5, 0.5, 0], ["Zn", "1d", 0.5, 0.5, 0.5], ["Zn", "4i", 0, 0.5, 0.2325]], "relaxed_in": "r²SCAN", "starting_structure": "a calculated one from the Alexandria database"}, "values": {"sites": {"Au": {"isomer_shift_mm_per_s": null, "quadrupole_splitting_mm_per_s": 0.05, "Vzz_1e21_V_per_m2": 0.46, "asymmetry": 0, "Vzz_axis": "along c"}}}, "ground_state": {"method": "r²SCAN", "program": "dft", "energy_above_hull_meV_per_atom": 49, "magnetic_order": "none"}, "notes_on_the_results": {"notes": ["The parameters are for atoms at rest. Velocities are for the γ ray of 77.3 keV. The splitting has the sign of eQVzz, for the ground level's tabulated quadrupole moment Q of +547 mb (Stone, IAEA, INDC(NDS)-0833, 2021).", "At Au the isomer shift comes out as +2.93 mm/s.", "By Löwdin's projections in the DFT code, Au's d orbitals hold 9.76 electrons, and dxy + dx²−y² − (dxz + dyz)/2 − dz² is −0.01, with z along the axis of Vzz. These counts move charge from anions to cations, so they compare only between sites with like neighbours, and to about 0.03 electron. A positive imbalance makes Vzz more positive, but uneven p orbitals, which aren't counted, often outweigh it.", "The isomer shift is against a source in Pt, from the density at the nucleus by a straight line that is fitted to the measured shifts of 12 sites. It misses those by nearly a fifth of their range, so the shift isn't given as a value."]}, "run_times": {"this_property": ["r²SCAN single point with electric field gradients (8 atoms, 3,584 k-points): 72 s on 4 vCPUs (Intel Xeon).", "r²SCAN single point with electric field gradients on a coarser k-mesh as a check (8 atoms, 1,690 k-points): 23 s on 4 vCPUs (Intel Xeon).", "r²SCAN single point (8 atoms, 810 k-points): 24 s on 4 vCPUs (AMD EPYC).", "Together these used 7.9 vCPU-minutes."]}}